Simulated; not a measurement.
{"formula": "LuNiSi3", "space_group": "Cmmm", "property": "relaxed structure and ground state", "method": {"name": "AM05", "program": "VASP 6.6.1", "in_general": "The crystal is relaxed with density functional theory in VASP, a plane-wave PAW code, using AM05, a GGA functional, with spin. DFT starts from a learned potential's guess (PET-MAD or PET-OMat) where that lies near the starting structure, and from the starting structure too where the guess goes far. A few collinear magnetic orders are tried wherever a moment survives, and the relaxation keeps the starting symmetry unless such an order lowers it. All this is at 0 K, for perfectly ordered crystals, without zero-point energy, spin–orbit coupling, a Hubbard U or long-range dispersion forces. VASP gives the energies, forces and stresses, and our own optimiser moves the atoms and the cell, with the stress corrected for the finite cutoff."}, "values": {"volume_Å3_per_atom": 15.31, "density_g_per_cm3": 6.89, "formation_energy_eV_per_atom": -0.752, "band_gap_eV": 0.0, "magnetic_order": "none"}, "structure": {"cell": {"a": 3.855, "b": 20.705, "c": 3.837}, "sites": [["Lu", "4i", 0, 0.1695, 0], ["Ni", "4j", 0, 0.3883, 0.5], ["Si", "4i", 0, 0.4434, 0], ["Si", "4j", 0, 0.0567, 0.5], ["Si", "4j", 0, 0.2818, 0.5]], "relaxed_in": "AM05", "starting_structure": "a calculated one, made by putting other elements into a structure from the Materials Project or the Crystallography Open Database and relaxing it with the learned potential PET-OMat", "before_relaxation": {"space_group": "Cmmm", "cell": {"a": 3.9, "b": 20.85, "c": 3.896}, "sites": [["Lu", "4i", 0, 0.1686, 0], ["Ni", "4j", 0, 0.3879, 0.5], ["Si", "4i", 0, 0.4437, 0], ["Si", "4j", 0, 0.0565, 0.5], ["Si", "4j", 0, 0.2814, 0.5]]}}, "notes_on_the_results": {"notes": ["Relaxed LuNiSi₃: space group Cmmm, 10 atoms in the primitive cell, 15.31 Å³ per atom, 6.89 g/cm³", "Neighbours: Lu has 10 Si at 2.90 to 3.03 Å and 4 Ni at 2.97 Å. Ni has 5 Si (1 at 2.20, 2 at 2.23 and 2 at 2.24 Å) and 4 Lu at 2.97 Å. Si1 has 2 Ni at 2.23 Å, 1 Si at 2.34 Å and 2 Lu at 3.03 Å [4 more Si at 2.72 Å]. Si2 has 2 Ni at 2.24 Å, 1 Si at 2.35 Å and 2 Lu at 3.02 Å [4 more Si at 2.72 Å]. Si3 has 1 Ni at 2.20 Å, 2 Si at 2.34 Å and 6 Lu (4 at 2.90 and 2 at 3.01 Å). The shortest Lu–Lu distance is 3.84 Å and Ni–Ni 3.84 Å.", "Formation energy: −0.752 eV per atom, from hcp Lu (space group P6_3/mmc), ferromagnetic fcc Ni (space group Fm-3m) and Si (space group Fd-3m).", "Magnetism: no moments. No lower state came from starting with parallel spins.", "Band gap (AM05): none, so it is a metal. The density of states at the Fermi level, averaged over about 0.1 eV, is 0.22 per eV per atom."]}, "run_times": {"this_calculation": ["The learned potential PET-OMat, first guess at the structure, which DFT may not use (10 atoms): 8 s on 4 vCPUs (AMD EPYC).", "VASP, AM05 single point, 4 runs (10 atoms): from 42 s (30 k-points, spin-polarised, light settings) to 4.7 min (280 k-points) on 16 vCPUs, summing to 8.0 min.", "The learned potential PET-OMat, finite-difference Hessian to precondition DFT's relaxation, 2 runs (10 atoms): 9 s each on 4 vCPUs (Intel Xeon).", "VASP, AM05 relaxation, 2 runs (10 atoms): 7.6 min (128 k-points, 4 steps) and 14 min (280 k-points, 7 steps) on 16 vCPUs (AMD EPYC).", "VASP, AM05 single point with band energies (10 atoms, 280 k-points, bands at 150 k-points): 7.5 min on 16 vCPUs (AMD EPYC).", "Together these used 9.9 vCPU-hours."]}}